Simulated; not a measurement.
{"formula": "Na3Ce2PrS6", "space_group": "C2/m", "property": "magnetic ground state among collinear orders", "method": {"name": "r²SCAN", "program": "our DFT code", "known_error": "On compounds of Ce, Yb and the actinides in our tests, it told rightly whether a magnet has a net moment or is an antiferromagnet in 29 of 41, and gave moments to 30 of 43 that have no magnetic order. Its competing phases and elements may have used any of our builds. Put on one zero, their energies agreed within 0.13 meV per atom in nine of ten, but about one magnetic run in fifty ended in another state."}, "notes": ["The moments are spins alone, and a site's is that within a sphere whose radius is about 0.4 of its atom's shortest bond.", "Pr is calculated as trivalent, with its 4f electrons held in the core, so their moment and levels are left out. Its PAW file is pslibrary's, regenerated with an added f projector that was set by agreement with VASP.", "r²SCAN leaves the 4f electron of trivalent Ce at the Fermi level, which can make an insulator a metal. A partly filled 4f shell has several states in r²SCAN, and a calculation can end in one that is up to 0.1 eV per atom above the lowest.", "Beside the open 4f shell of trivalent Ce, Eu or Yb, the gap in r²SCAN usually opens at the 4f levels, and was 4 to 8 times too narrow in our tests on five oxides.", "The moment on Ce is the spin alone, without the orbital moment, which opposes the spin and is usually larger."], "caution": "Some of these results are doubtful; see the notes after them.", "structure": {"cell": {"a": 7.216, "b": 12.498, "c": 7.052, "beta": 109.94}, "sites": [["Na", "2a", 0, 0, 0], ["Na", "4g", 0, 0.3333, 0], ["Ce", "4h", 0, 0.1667, 0.5], ["Pr", "2d", 0, 0.5, 0.5], ["S", "4i", 0.2444, 0, 0.7359], ["S", "8j", 0.2456, 0.3329, 0.7355]], "relaxed_in": "r²SCAN", "starting_structure": "a calculated one from the Alexandria database"}, "values": {"magnetic_order_without_the_4f_moments_of_Pr": "ferromagnetic", "kind_of_order_is_decided_in_this_method": false, "net_moment_without_the_4f_moments_of_Pr_μB_per_formula_unit": 2.0, "magnetisation_without_the_4f_moments_of_Pr_T": 0.078, "site_moments_without_the_4f_moments_of_Pr_μB": {"Ce": 0.99}, "list_of_orders": [{"order": "spins opposed in all of the Ce–Ce pairs at 4.17 Å and half at 7.05 Å", "energy_meV_per_magnetic_atom": -0.1}, {"order": "parallel spins", "energy_meV_per_magnetic_atom": 0}, {"order": "spins opposed in none of the Ce–Ce pairs at 4.17 Å and all at 7.05 Å", "energy_meV_per_magnetic_atom": 0.0}, {"order": "spins opposed in 1/3 of the Ce–Ce pairs at 4.17 Å and none at 7.05 Å", "energy_meV_per_magnetic_atom": 0.2}]}, "ground_state": {"method": "r²SCAN", "program": "our DFT code", "energy_above_hull_meV_per_atom": 0}, "notes_on_the_results": {"notes": ["By their coarse meshes of k-points, the list's energies can be several meV off.", "The magnetic order is undecided, since the lowest states are too close to rank with confidence. One of them has opposed spins and no net moment, and the values are for another.", "This is the lowest state found from 13 collinear starts. The list's distances and energies, per Ce, are from rougher runs with fewer k-points, on the structure relaxed from parallel spins. With the full k-points, and relaxed only where that promised a gain, the best other state lies 0.6 meV per Ce higher. The gap depends on the order: in r²SCAN and on the same k-points, another state, with opposed spins and no net moment, has a gap that is 0.12 eV wider. The list leaves out further states, from +0.2 up."]}}